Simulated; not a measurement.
{"formula": "ScIr", "space_group": "Pm-3m", "property": "relaxed structure and ground state", "method": {"name": "revPBE", "program": "dft", "in_general": "The crystal is relaxed with density functional theory in a plane-wave PAW code, using revPBE, a GGA functional, with spin. DFT starts from a learned potential's guess (PET-MAD or PET-OMat) where that lies near the starting structure, and from the starting structure too where the guess goes far. A few collinear magnetic orders are tried wherever a moment survives, and the relaxation keeps the starting symmetry unless such an order lowers it. All this is at 0 K, for perfectly ordered crystals, without zero-point energy, spin–orbit coupling, a Hubbard U or long-range dispersion forces."}, "structure": {"cell": {"a": 3.245}, "sites": [["Sc", "1a", 0, 0, 0], ["Ir", "1b", 0.5, 0.5, 0.5]], "relaxed_in": "revPBE", "starting_structure": "a measured one from the Crystallography Open Database", "before_relaxation": {"space_group": "Pm-3m", "cell": {"a": 3.206}, "sites": [["Sc", "1a", 0, 0, 0], ["Ir", "1b", 0.5, 0.5, 0.5]]}}, "values": {"volume_Å3_per_atom": 17.09, "density_g_per_cm3": 11.52, "formation_energy_eV_per_atom": -1.002, "band_gap_eV": 0.0, "magnetic_order": "none"}, "measured": ["Measured at an unlisted temperature: a = 3.206 Å (Transactions of the Metallurgical Society of AIME 224, 1082, 1962; COD 1537629). The relaxed volume is 3.7% larger."], "notes_on_the_results": {"notes": ["Relaxed ScIr: space group Pm-3m, 2 atoms in the primitive cell, 17.09 Å³ per atom, 11.52 g/cm³", "Neighbours: Sc has 8 Ir at 2.81 Å and 6 Sc at 3.25 Å. Ir has 8 Sc at 2.81 Å and 6 Ir at 3.25 Å.", "Formation energy: −1.002 eV per atom, from hcp Sc (space group P6_3/mmc, ferromagnetic in revPBE, unlike the real metal) and fcc Ir (space group Fm-3m).", "Magnetism: no moments. No lower state came from starting with parallel spins.", "Band gap (revPBE): none, as the valence and conduction bands overlap, by at least 0.56 eV. The density of states at the Fermi level, averaged over about 0.1 eV, is 0.24 per eV per atom."]}, "run_times": {"this_calculation": ["revPBE single point, 4 runs (2 atoms): from 1 s (1,458 k-points, light settings) to 3 s (1,458 k-points, spin-polarised, light settings) on 4 vCPUs, summing to 8 s.", "revPBE relaxation, 2 runs (2 atoms): 8 s (2,916 k-points, 5 steps) and 8 s (6,912 k-points, 4 steps) on 4 vCPUs.", "revPBE single point with band energies, 4 runs (2 atoms, 1,372 k-points): from 1 s (bands at 12 k-points) to 4 s (bands at 653 k-points) on 4 vCPUs, summing to 8 s.", "Together these used 2.1 vCPU-minutes."]}}